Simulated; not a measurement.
{"formula": "LiCeBrCl4", "space_group": "C2/m", "property": "spin–orbit splittings at the band edges", "method": {"name": "r²SCAN with spin–orbit coupling", "program": "dft", "known_error": "In our tests on 11 semiconductors with no atom heavier than tellurium, r²SCAN's split-off energies were typically 5% under the measured ones (in Carrier and Wei, arXiv:cond-mat/0403409), while its gaps are usually too narrow, and its spin splittings have had only one test against measurement (Sakano et al., arXiv:1205.3005)."}, "notes": ["The bands, and so the gap, were made self-consistent with spin–orbit coupling, with no atom moved.", "The crystal has an inversion, which with time reversal keeps every level twofold, so no band's spins are split.", "Coordinates of k are in the reciprocal axes of the conventional cell."], "caution": "The crystal's structure or ground state is in some doubt; see the notes after the results.", "values": {"r²SCAN_gap_without_the_coupling_eV": 0.7, "r²SCAN_gap_with_the_coupling_eV": 0.57, "valence_top_at": "Γ", "conduction_bottom_at": "zone-boundary point k = (1, 0, 0)", "valence_spin_splitting_meV": 0, "valence_spin_splitting_coefficient_α_eV_Å": 0, "conduction_spin_splitting_meV": 0, "conduction_spin_splitting_coefficient_α_eV_Å": 0}, "structure": {"cell": {"a": 12.064, "b": 8.406, "c": 7.446, "beta": 98.51}, "sites": [["Li", "4i", 0.1238, 0, 0.3974], ["Ce", "4i", 0.2849, 0, 0.8971], ["Br", "4i", 0.4487, 0, 0.1976], ["Cl", "4i", 0.074, 0, 0.7185], ["Cl", "4i", 0.3071, 0, 0.5513], ["Cl", "8j", 0.1674, 0.1882, 0.139]], "relaxed_in": "r²SCAN+rVV10", "starting_structure": "a calculated one from the Alexandria database"}, "ground_state": {"method": "r²SCAN+rVV10", "program": "dft", "energy_above_hull_meV_per_atom": 92, "magnetic_order": "none"}, "notes_on_the_results": {"notes": ["Without the coupling, neither edge is a threefold level that lies clear of the other bands, so no split-off energy is given.", "The remaining notes are on the crystal's structure and ground state.", "The crystal's relaxation moved far from the starting structure.", "At its size, the gap in r²SCAN+rVV10 is typically 20 to 40% too narrow, by our tests, and can be under half the real one."]}, "run_times": {"this_property": ["r²SCAN single point (14 atoms, 24 k-points): 10 s on 4 vCPUs (Intel Xeon).", "r²SCAN single point (14 atoms, 5×5×5 k-mesh): 9 s on 16 vCPUs (Intel Xeon).", "r²SCAN single point with band energies (14 atoms, 72 k-points, bands at 122 k-points): 11 s on 16 vCPUs (Intel Xeon).", "r²SCAN single point with band energies (14 atoms, 72 k-points, bands at 10 k-points): 22 s on 4 vCPUs (Intel Xeon).", "r²SCAN+SOC single point with band energies (14 atoms, 48 k-points, with a search for the band edges over many further k-points): 26 s on 16 vCPUs (Intel Xeon).", "Together these used 14 vCPU-minutes."]}}